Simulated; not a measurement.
{"formula": "GaP", "crystal": "GaP", "space_group": "F-43m", "property": "how much a point defect lowers the lattice thermal conductivity", "of": {"defect": "a vacancy on P's site", "site": "4c (0.25, 0.25, 0.25)", "charge": 3, "unpaired_electrons": 0, "masses_amu": {"P": 31.0}, "1e20_per_cm3_as_percent_of_the_atoms": 0.2}, "series": ["Defects on P's site in GaP, at a charge of +3, as scatterers of heat", "A vacancy on P's site in GaP, at each charge, as a scatterer of heat", "A vacancy on P's site in different crystals, at a charge of +3, as a scatterer of heat"], "method": {"programs": "VASP 6.6.1 for the forces, phono3py 4.13 for three-phonon scattering and the Boltzmann equation, FourPhonon 1.3 for four-phonon scattering, and our own scripts for the sum over the three lowest branches, isotope scattering (by Tamura's formula), relaxations, force constants and T-matrix", "steps": ["The defect was relaxed in r²SCAN from only 3 starting structures, which ended within 0.01 eV of each other, and the lowest was kept, so a lower structure may have been missed. Its charge and spin were chosen to give a closed shell, and we haven't checked that this charge is the stable one at any Fermi level.", "It was relaxed in r²SCAN in supercells of 64 and 216 sites, and from r²SCAN's structure in HSE06 and in PBEsol in 64, each at that method's own lattice constants, in a uniform background charge. Since one k-point can distort a defect in the small supercell, r²SCAN relaxed it there with 4 symmetric ones, and the force that one alone then leaves was taken out of the other two methods' relaxations. Its distances and stretching constants are given for the large supercell in r²SCAN, and for the small one in the other two.", "In each of those, force constants were calculated for the first neighbours of the vacant site, and for any far-moved or spin-bearing atoms and their neighbours, by moves of ±0.02 Å, with symmetry used for equivalent atoms. HSE06 and PBEsol take the change from the small supercell to the large one from r²SCAN. Further out, to about 11 Å, the change in the force constants comes from the defect's strain and the pure crystal's third-order constants.", "Each phonon's rate of scattering is the T-matrix's, which holds to all orders for one defect in an endless crystal (after Mingo and others, 2010). It's averaged over the defect's orientations, multiplied by the concentration, and added to the phonon's other rates. A rate that is given for a frequency is a weighted mean over the phonons within about 12% of it, each scaled to it as the fourth power (or within about 20% and as the square, for the pure crystal's). So near a sharp resonance it can be far from the rate at that very frequency. Mass and bonds interfere, so their separate parts don't add up to the whole. A resonance here is a frequency at which one scattering channel's phase shift rises through an odd multiple of π/2, where that channel scatters as strongly as it can. It may be sharp or very broad, and is counted only if the shift goes on by at least 0.1π before it falls back. The shifts are found with the crystal's spectrum smoothed over about 0.2% of its highest frequency, so a resonance that needs a sharper feature of that spectrum, such as a flat band's edge, isn't counted. In 200 tests on coarser grids of frequencies and wavevectors, 96% gave the same result within 3%. In the others the lowest resonance moved by up to 60%, or was found on only one grid.", "The pure crystal was relaxed in each method, at 0 K and with no thermal expansion. HSE06's was relaxed in r²SCAN with the hybrid's change in the forces and stress added, as found in a supercell of 64 atoms.", "Its harmonic force constants come from moving each atom by ±0.02 Å, in r²SCAN in a supercell of 216 atoms. HSE06's and PBEsol's are those, plus the method's own difference from r²SCAN in 64 atoms. Each supercell has one k-point, away from Γ, and a cutoff of 420 eV. The host's Ga has its d shell in the PAW core. The dipoles' long-range part has VASP's Born charges in PBEsol, and the electronic permittivity in r²SCAN from our DFT code. It's multiplied by 1.02 in HSE06 and 0.89 in PBEsol, as fitted to their distant force constants.", "Its third- and fourth-order constants were fitted to the forces in small, randomly shaken supercells, in r²SCAN and in PBEsol. HSE06 has no fit of its own. It takes r²SCAN's, with the third order multiplied by 1.01, the ratio of the two methods' cubic forces in one shaken supercell.", "The conductivity is the lattice's alone, with three-phonon, four-phonon and natural isotope scattering, and is a mean over directions unless one is named. Relaxation times were summed over a mesh of 29,791 wavevectors, except in the three lowest branches, which our own script summed over 6,000 distinct ones that crowd towards Γ. There the three- and four-phonon rates are interpolated, with the three-phonon ones near Γ calculated on meshes two and four times as fine. For longer waves than were calculated, both are taken to fall as the square of the frequency. What the full solution of the Boltzmann equation adds to the relaxation times' result was taken from a mesh of 9,261 wavevectors, and the tunnelling between branches was added."], "known_error": "This method missed our pass mark against measurements at 300 K. For 11 impurities that give few free carriers, r²SCAN's added thermal resistivity is typically off by a factor of 1.6, either way, where the mark was 1.5. The worst three are off by 2.5 to 3, and the conductivity itself typically by 22%. Of 21 pairs of their samples that differ clearly, 15 are in the right order. A twelfth impurity gave no result. It's much worse for dopants that give free carriers. For five in Si, 3C-SiC and GaN, the measured added resistivity is typically four times r²SCAN's, and can be far more, probably because the carriers' own scattering is left out. So these values aren't those of a crystal with that many free carriers. The change in the force constants is cut off beyond the nearest atoms, in every method alike. Against r²SCAN's own forces for a frozen sound wave, on ten dopants, that put the bonds' part of the scattering off by about 10% in the middle of the acoustic band, and by a typical factor of 1.5 (2.7 at worst) at the lowest frequencies tested, either way. Against published calculations of 12 defects, r²SCAN's added resistivity is within 40% for nine. For three shallow dopants it's about two to four times smaller than theirs, which we haven't explained."}, "results": {"r²SCAN": {"mean_conductivity_at_300_K_without_free_carriers_W_per_m_K": {"pure": 103, "1e17 per cm³": 102, "1e18 per cm³": 93.6, "1e19 per cm³": 61.6, "1e20 per cm³": 27.6, "1e21 per cm³": 10.0}, "defects_per_cm3_that_lower_it_by": {"a tenth": 1.2e+18, "half": 1.8e+19}, "with_1e20_defects_per_cm3": {"fall_at_300_K_percent": 73, "added_thermal_resistivity_at_300_K_m_K_per_kW": 26, "other_conductivities_W_per_m_K": {"at 200 K": {"pure": 173, "with_defects": 38.2}, "at 400 K": {"pure": 71.1, "with_defects": 22.2}, "at 600 K": {"pure": 42.1, "with_defects": 16.4}, "with boundaries that limit free paths to 20 nm, at 300 K": {"pure": 8.03, "with_defects": 5.37}, "with boundaries that limit free paths to 100 nm, at 300 K": {"pure": 22.3, "with_defects": 9.81}, "with boundaries that limit free paths to 1000 nm, at 300 K": {"pure": 58.9, "with_defects": 15.7}}, "below_which_half_of_the_heat_is_carried_by_relaxation_times_at_300_K": {"frequency_THz": {"pure": 2.1}, "free_path_nm": {"pure": 770}}, "mean_scattering_rates_of_phonons_at_300_K_per_ns": {"0.5 THz": {"by_the_defects": 0.11, "in_the_pure_crystal": 0.77}, "1 THz": {"by_the_defects": 2.1, "in_the_pure_crystal": 5.0}, "1.5 THz": {"by_the_defects": 14, "in_the_pure_crystal": 3.6}, "2 THz": {"by_the_defects": 61, "in_the_pure_crystal": 3.9}, "3 THz": {"by_the_defects": 110, "in_the_pure_crystal": 28}, "4 THz": {"by_the_defects": 73, "in_the_pure_crystal": 160}}}, "lowest_resonance": {"frequency_THz": 2.8}, "the_neighbours_of_the_empty_site": [{"to": "4 Ga", "distance_Å": 2.89}], "P's_neighbours_in_the_pure_crystal": [{"to": "4 Ga", "distance_Å": 2.37, "stretching_constant_eV_per_Å2": 6.4}]}, "HSE06": {"mean_conductivity_at_300_K_without_free_carriers_W_per_m_K": {"pure": 113, "1e17 per cm³": 112, "1e18 per cm³": 103, "1e19 per cm³": 66.5, "1e20 per cm³": 29.3, "1e21 per cm³": 10.7}, "defects_per_cm3_that_lower_it_by": {"a tenth": 1.1e+18, "half": 1.7e+19}, "with_1e20_defects_per_cm3": {"fall_at_300_K_percent": 74, "added_thermal_resistivity_at_300_K_m_K_per_kW": 25, "other_conductivities_W_per_m_K": {"at 200 K": {"pure": 189, "with_defects": 40.6}, "at 400 K": {"pure": 78.3, "with_defects": 23.7}, "at 600 K": {"pure": 46.7, "with_defects": 17.6}, "with boundaries that limit free paths to 20 nm, at 300 K": {"pure": 8.41, "with_defects": 5.55}, "with boundaries that limit free paths to 100 nm, at 300 K": {"pure": 23.6, "with_defects": 10.2}, "with boundaries that limit free paths to 1000 nm, at 300 K": {"pure": 63.2, "with_defects": 16.4}}, "below_which_half_of_the_heat_is_carried_by_relaxation_times_at_300_K": {"frequency_THz": {"pure": 2.1}, "free_path_nm": {"pure": 840}}, "mean_scattering_rates_of_phonons_at_300_K_per_ns": {"0.5 THz": {"by_the_defects": 0.11, "in_the_pure_crystal": 0.75}, "1 THz": {"by_the_defects": 2.0, "in_the_pure_crystal": 4.4}, "1.5 THz": {"by_the_defects": 13, "in_the_pure_crystal": 3.4}, "2 THz": {"by_the_defects": 56, "in_the_pure_crystal": 3.5}, "3 THz": {"by_the_defects": 120, "in_the_pure_crystal": 24}, "4 THz": {"by_the_defects": 77, "in_the_pure_crystal": 120}}}, "lowest_resonance": {"frequency_THz": 2.9}, "the_neighbours_of_the_empty_site": [{"to": "4 Ga", "distance_Å": 2.89}], "P's_neighbours_in_the_pure_crystal": [{"to": "4 Ga", "distance_Å": 2.37, "stretching_constant_eV_per_Å2": 6.7}]}, "PBEsol": {"mean_conductivity_at_300_K_without_free_carriers_W_per_m_K": {"pure": 98.3, "1e17 per cm³": 97.1, "1e18 per cm³": 88.6, "1e19 per cm³": 58.5, "1e20 per cm³": 26.7, "1e21 per cm³": 10.2}, "defects_per_cm3_that_lower_it_by": {"a tenth": 1e+18, "half": 1.8e+19}, "with_1e20_defects_per_cm3": {"fall_at_300_K_percent": 73, "added_thermal_resistivity_at_300_K_m_K_per_kW": 27, "other_conductivities_W_per_m_K": {"at 200 K": {"pure": 168, "with_defects": 37.2}, "at 400 K": {"pure": 66.4, "with_defects": 21.5}, "at 600 K": {"pure": 38.3, "with_defects": 15.7}, "with boundaries that limit free paths to 20 nm, at 300 K": {"pure": 8.13, "with_defects": 5.35}, "with boundaries that limit free paths to 100 nm, at 300 K": {"pure": 22.0, "with_defects": 9.52}, "with boundaries that limit free paths to 1000 nm, at 300 K": {"pure": 56.3, "with_defects": 14.9}}, "below_which_half_of_the_heat_is_carried_by_relaxation_times_at_300_K": {"frequency_THz": {"pure": 2.0}, "free_path_nm": {"pure": 760}}, "mean_scattering_rates_of_phonons_at_300_K_per_ns": {"0.5 THz": {"by_the_defects": 0.14, "in_the_pure_crystal": 0.88}, "1 THz": {"by_the_defects": 2.8, "in_the_pure_crystal": 3.4}, "1.5 THz": {"by_the_defects": 20, "in_the_pure_crystal": 3.5}, "2 THz": {"by_the_defects": 88, "in_the_pure_crystal": 5.6}, "3 THz": {"by_the_defects": 110, "in_the_pure_crystal": 32}, "4 THz": {"by_the_defects": 73, "in_the_pure_crystal": 110}}}, "lowest_resonance": {"frequency_THz": 2.5}, "the_neighbours_of_the_empty_site": [{"to": "4 Ga", "distance_Å": 2.88}], "P's_neighbours_in_the_pure_crystal": [{"to": "4 Ga", "distance_Å": 2.37, "stretching_constant_eV_per_Å2": 6.5}]}}, "agreement": "At 300 K, 1e20 of these defects per cm³ lower the mean conductivity by 73% in r²SCAN, 74% in HSE06 and 73% in PBEsol. So the methods agree closely on the added resistivity, whose largest value is 1.08 times the smallest. The lowest resonance is at 2.8 THz in r²SCAN, 2.9 THz in HSE06 and 2.5 THz in PBEsol.", "structure": {"host": {"cell_in_Å": {"r²SCAN": {"a": 5.467}, "HSE06": {"a": 5.463}, "PBEsol": {"a": 5.474}}, "sites_in_r²SCAN": [["Ga", "4a", 0.0, 0.0, 0.0], ["P", "4c", 0.25, 0.25, 0.25]], "starting_structure": "a measured one from the Crystallography Open Database"}, "nearby_atoms_in_r²SCAN_in_Å_from_the_empty_site_with_x_along_a_and_y_in_the_plane_of_a_and_b": [["Ga", -1.67, -1.67, -1.67], ["Ga", 1.67, 1.67, -1.67], ["Ga", 1.67, -1.67, 1.67], ["Ga", -1.67, 1.67, 1.67], ["P", 2.76, 2.76, 0.03], ["P", -2.76, -2.76, 0.04], ["P", -2.76, 0.03, -2.76], ["P", -0.03, 2.76, -2.76], ["P", 2.76, 0.03, 2.76], ["P", -0.04, -2.76, 2.76], ["P", 2.76, -2.76, -0.03], ["P", 0.03, -2.76, -2.76], ["P", 2.76, -0.03, -2.76], ["P", -2.76, 2.76, -0.03], ["P", -2.76, -0.04, 2.76], ["P", 0.03, 2.76, 2.76]]}, "notes": {"on all the methods": ["These values are for this defect alone, spread at random, with no clusters or precipitates. The higher concentrations may be far more than the crystal can dissolve.", "A charged defect comes with free carriers or with other defects that balance its charge, and their own scattering is left out, as is any heat that carriers conduct. For a shallow dopant, the free carriers can scatter more than the dopant does.", "The charge's pull on the ions is included only within the supercell. In 16 tests in r²SCAN, carrying it on to 11 Å by Coulomb's law typically raised the added resistivity by about 10% (from −4 to +21%), so it's probably a little low here, unless other charges screen that pull. The rates at the lowest frequencies typically rose by half, and at most nearly threefold, while some others fell. In 56 more tests it moved the lowest resonance by over 10% in about a tenth, and at most by a factor of two.", "Spin–orbit coupling is left out.", "In r²SCAN, the added resistivity at 1e20 per cm³ changes by 0.28% without the finest mesh of wavevectors, by relaxation times.", "The pure crystal's own force constants and scattering rates were calculated once beforehand, in 113 core-hours, which the runs below leave out.", "VASP prints its BRMIX warning once in a charged cell's first, rough run, since that starts from neutral atoms' density. That one is harmless."]}, "run_times": ["r²SCAN relaxation in VASP, 4 runs (63 to 215 atoms): 661 to 949 s each on 32 vCPUs (AMD EPYC, Intel Xeon).", "r²SCAN relaxation in VASP (63 atoms): 53 s on 16 vCPUs (AMD EPYC).", "r²SCAN force constants in VASP (63 atoms): 424 s on 16 vCPUs (Intel Xeon).", "the change in the force constants, and the supercell's stability, 4 runs: 2 s each on 4 vCPUs (AMD EPYC, Intel Xeon).", "r²SCAN force constants in VASP, 2 runs (215 atoms): 839 to 1,244 s each on 32 vCPUs (AMD EPYC, Intel Xeon).", "the T-matrix, and the Boltzmann equation in phono3py, 3 runs: 257 to 378 s each on 16 vCPUs (AMD EPYC, Intel Xeon).", "the scattering's phase shifts, for any resonances, 3 runs: 95 to 188 s each on 16 vCPUs (AMD EPYC, Intel Xeon).", "HSE06 relaxation in VASP (63 atoms): 571 s on 16 vCPUs (AMD EPYC).", "HSE06 force constants in VASP (63 atoms): 954 s on 16 vCPUs (Intel Xeon).", "PBEsol relaxation in VASP (63 atoms): 71 s on 16 vCPUs (AMD EPYC).", "PBEsol force constants in VASP (63 atoms): 192 s on 16 vCPUs (AMD EPYC)."]}